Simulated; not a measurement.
{"formula": "Cs3La3US8", "space_group": "R-3m", "property": "electric field gradients and quadrupole couplings", "method": {"name": "r²SCAN+rVV10", "program": "dft", "known_error": "In our tests on 74 crystals, none a known magnet or with a U, 83 quadrupole couplings lay typically 10% from the measured ones, but small ones can be far off, and in four salts with nearly degenerate d orbitals Fe's Mössbauer splittings were mostly 1.6 to 3 times too large."}, "notes": ["The gradients are for atoms at rest. Vzz is the tensor's principal value of largest size. A coupling is the size of eQVzz/h, for the isotope's tabulated quadrupole moment Q (Stone, IAEA, INDC(NDS)-0833, 2021). A site's number counts its element's sites in the structure's order.", "Spin–orbit coupling is left out, which can move the gradients at and beside U. In our tests it moved some heavy elements' by next to nothing, and Bi's in Bi₂Se₃ by over half.", "The remaining notes are on the crystal's structure and ground state.", "A partly filled 5f shell has several states in r²SCAN, and a calculation can end in one that is up to 0.1 eV per atom above the lowest, with another gap and another ranking of the magnetic orders.", "The ground state's moments on uranium are the spins alone, without the orbital moments that spin–orbit coupling brings. The real moments on uranium, and their order, may be quite different, or they may vanish.", "r²SCAN puts the filled 5f levels of uranium too high and the empty ones too low, so the real gap may be much wider than r²SCAN's.", "r²SCAN+rVV10 can choose the wrong magnetic order, or give one to a crystal that really has none."], "caution": "The crystal's structure or ground state is in some doubt; see the notes after the results.", "structure": {"cell": {"a": 8.489, "c": 24.341}, "sites": [["Cs", "9d", 0.5, 0, 0.5], ["La", "9e", 0.5, 0, 0], ["U", "3a", 0, 0, 0], ["S", "6c", 0, 0, 0.2707], ["S", "18h", 0.1578, 0.8422, 0.0598]], "relaxed_in": "r²SCAN+rVV10", "starting_structure": "a calculated one from the Alexandria database"}, "values": {"sites": {"Cs": {"Vzz_1e21_V_per_m2": -12.9, "asymmetry": 0.31, "isotope": "133Cs", "quadrupole_coupling_size_MHz": 1.07, "highest_NQR_line_MHz": 0.228}, "La": {"Vzz_1e21_V_per_m2": 8.7, "asymmetry": 0.16, "isotope": "139La", "quadrupole_coupling_size_MHz": 43.3, "highest_NQR_line_MHz": 9.26}, "U": {"Vzz_1e21_V_per_m2": null}, "S1": {"Vzz_1e21_V_per_m2": 0.86, "asymmetry": 0.11, "isotope": "33S", "quadrupole_coupling_size_MHz": 1.44, "highest_NQR_line_MHz": 0.724}, "S2": {"Vzz_1e21_V_per_m2": -0.55, "asymmetry": 0.24, "isotope": "33S", "quadrupole_coupling_size_MHz": 0.928, "highest_NQR_line_MHz": 0.469}}}, "ground_state": {"method": "r²SCAN+rVV10", "program": "dft", "energy_above_hull_meV_per_atom": 24, "magnetic_order": "ferromagnetic", "kind_of_order_is_decided_in_this_method": false}, "notes_on_the_results": {"notes": ["In 10²¹ V/m², Vzz comes out as +9.15 (asymmetry 0.36) at U. That isn't given as a value, since the f shell may be partly filled, and this calculation can't be relied on for which of its orbitals are filled.", "The gradients are those of the magnetic state, whose order, uneven filling of the orbitals or slight distortion can give a site a gradient or an asymmetry that the structure's symmetry forbids. Where it makes a site's atoms differ, the largest is given. Vzz runs from +8.26 to +8.70 at La and from −0.55 to +0.34 at S2. An NQR line leaves out the hyperfine field of that order, which would split it.", "The remaining notes are on the crystal's structure and ground state.", "The magnetic order is undecided, since an order that lay near or below parallel spins in rougher runs has no final run on this structure.", "A distortion to a lower symmetry shifts atoms by up to 0.01 Å, which is averaged out in the structure that is given."]}, "run_times": {"this_property": ["r²SCAN+rVV10 single point with electric field gradients (30 atoms, 48 k-points, spin-polarised): 10 min on 16 vCPUs (AMD EPYC)."]}}